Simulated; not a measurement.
{"formula": "Ti2Pd2InAl", "space_group": "P-6m2", "property": "electric field gradients and quadrupole couplings", "method": {"name": "r²SCAN", "program": "our DFT code", "known_error": "In our tests on 74 crystals, none a known magnet or with a U, 83 quadrupole couplings lay typically 10% from the measured ones, but small ones can be far off, and in four salts with nearly degenerate d orbitals Fe's Mössbauer splittings were mostly 1.6 to 3 times too large."}, "notes": ["The gradients are for atoms at rest. Vzz is the tensor's principal value of largest size. A coupling is the size of eQVzz/h, for the isotope's tabulated quadrupole moment Q (Stone, IAEA, INDC(NDS)-0833, 2021). A site's number counts its element's sites in the structure's order.", "Spin–orbit coupling is left out, which can move the gradients at and beside In. In our tests it moved some heavy elements' by next to nothing, and Bi's in Bi₂Se₃ by over half.", "The gradients are those of the magnetic state, whose order, uneven filling of the orbitals or slight distortion can give a site a gradient or an asymmetry that the structure's symmetry forbids. Where it makes a site's atoms differ, the largest is given. An NQR line leaves out the hyperfine field of that order, which would split it.", "The remaining notes are on the crystal's structure and ground state.", "r²SCAN can give a metal moments that are too large, or that the real one lacks, and can choose the wrong order."], "caution": "Some of these results are doubtful; see the notes after them.", "values": {"sites": {"Ti": {"Vzz_1e21_V_per_m2": -3.91, "asymmetry": 0.0, "isotope": "49Ti", "quadrupole_coupling_size_MHz": 23.3, "highest_NQR_line_MHz": 5.0}, "Pd1": {"Vzz_1e21_V_per_m2": 5.91, "asymmetry": 0.03, "isotope": "105Pd", "quadrupole_coupling_size_MHz": 94.3, "highest_NQR_line_MHz": 28.3}, "Pd2": {"Vzz_1e21_V_per_m2": 7.32, "asymmetry": 0.03, "isotope": "105Pd", "quadrupole_coupling_size_MHz": 117, "highest_NQR_line_MHz": 35.0}, "In": {"Vzz_1e21_V_per_m2": 13.2, "asymmetry": 0.01, "isotope": "115In", "quadrupole_coupling_size_MHz": 247, "highest_NQR_line_MHz": 41.2}, "Al": {"Vzz_1e21_V_per_m2": 2.55, "asymmetry": 0.01, "Vzz_axis": "along c (towards a neighbouring Pd)", "isotope": "27Al", "quadrupole_coupling_size_MHz": 9.05, "highest_NQR_line_MHz": 2.71}}}, "structure": {"cell": {"a": 4.527, "c": 5.552}, "sites": [["Ti", "2g", 0, 0, 0.2381], ["Pd", "1c", "1/3", "2/3", 0], ["Pd", "1f", "2/3", "1/3", 0.5], ["In", "1d", "1/3", "2/3", 0.5], ["Al", "1e", "2/3", "1/3", 0]], "relaxed_in": "r²SCAN", "starting_structure": "a calculated one from the Open Quantum Materials Database"}, "ground_state": {"method": "r²SCAN", "program": "our DFT code", "energy_above_hull_meV_per_atom": 31, "magnetic_order": "antiferromagnetic"}, "notes_on_the_results": {"notes": ["By Löwdin's projections, Al's p orbital along the axis of Vzz holds 0.75 electrons, and the two across it 0.91 each on average. These counts move charge from anions to cations, so they compare only between sites with like neighbours, and to about 0.03 electron. In our tests an imbalance of under 0.2 electron followed the gradient poorly.", "The gradient at Pd1 and Pd2 is what is left of large parts that cancel. In our repeats of gradients over 0.3 × 10²¹ V/m² that passed our other checks, our DFT code's and VASP's sizes differed by over a quarter at 3 of 36 sites of Pd and 12 of 55 of Pt.", "At Ti, Pd1, Pd2 and In, a coarser mesh of k-points may change the gradient by up to a quarter, or by 0.04 × 10²¹ V/m² where it is small."]}, "run_times": {"this_property": ["Our DFT code, r²SCAN single point with electric field gradients, 2 runs (24 atoms, spin-polarised): 1.7 min (275 k-points) and 2.8 min (480 k-points) on 16 vCPUs.", "Our DFT code, r²SCAN single point (24 atoms, 432 k-points, spin-polarised): 3.4 min on 16 vCPUs (AMD EPYC).", "Together these used 2.1 vCPU-hours."]}}